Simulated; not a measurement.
{"formula": "Nb2Co2Ga", "space_group": "P4/mbm", "property": "optical response and colour of a metal", "method": {"name": "r²SCAN", "program": "dft", "known_error": "In our tests on 21 metals, its reflectance near 633 nm missed the measured one by 4 percentage points in the median, but by 19 to 28 in copper, TiN and AuAl₂, and in an earlier test by 38 in VN."}, "notes": ["The spectrum is that of independent particles, without local fields or spin–orbit coupling. The free electrons' damping isn't calculated, but taken as 0.1 eV. The transitions between bands are smeared by 0.1 eV, and their lifetimes, which would smooth peaks and dips, are left out.", "A reflectance is a flat surface's at normal incidence, and the colour is that of its mirror reflection in daylight. They and ε are means over polarisations. The film is free-standing and has that mean ε, and the sunlight is AM1.5G. The sphere is far smaller than the wavelength, and a value for a range is a mean over photon energy.", "These are the figures of the magnetic order that is given, and can change much with that order. The plasma energy and colour can be far off if the moments are false.", "The lowest plasmon is taken as the first energy at which ε₁ rises through zero with an ε₂ under 2, or under 5 if that zero is sharp. The strongest peak of energy loss can lie far higher. Over 8 eV ε₁ often grazes zero, so the plasmon can be many eV wide, and another zero could have counted. Its energy hasn't been tested against measurement.", "The remaining notes are on the crystal's structure and ground state.", "r²SCAN puts the magnetic metals Cr, Fe and Co too low in energy beside many of their compounds, so one that has been made can seem unstable, most of all where that element is among its competing phases.", "r²SCAN can give a metal moments that are too large, or that the real one lacks, and can choose the wrong order."], "structure": {"cell": {"a": 6.825, "c": 3.094}, "sites": [["Nb", "4g", 0.1718, 0.6718, 0], ["Co", "4h", 0.3709, 0.8709, 0.5], ["Ga", "2b", 0, 0, 0.5]], "relaxed_in": "r²SCAN", "starting_structure": "a calculated one from the Alexandria database"}, "values": {"unscreened_plasma_energy_of_free_electrons_eV": 2.53, "least_unscreened_plasma_energy_over_polarisations_eV": 2.25, "polarisation_of_plasmon_and_onset": "along c", "lowest_plasmon_eV": 18.03, "interband_onset_eV": null, "reflectance_percent": {"450 nm": 60, "550 nm": 58, "633 nm": 59, "650 nm": 59}, "permittivity_at_633_nm": {"ε1": 9.4, "ε2": 35}, "interband_ε2": {"0.5 eV": 70, "0.75 eV": 50, "1 eV": 36, "1.25 eV": 33, "1.5 eV": 35, "2 eV": 35, "3 eV": 24, "5 eV": 12}, "colour_CIELAB": {"L*": 81, "a*": 1, "b*": -1, "C*": 2}, "sunlight_absorbed_by_an_opaque_piece_percent": 41, "daylight_through_a_10_nm_film_percent": 13, "width_of_hyperbolic_range_eV": 0.0, "absorption_of_a_small_sphere_in_water_um2_per_um3": {"400 to 700 nm": 8.7, "700 to 1350 nm": 3.2}, "mean_interband_ε2_from_800_to_2500_nm": 43}, "ground_state": {"method": "r²SCAN", "program": "dft", "energy_above_hull_meV_per_atom": 126, "magnetic_order": "antiferromagnetic"}, "notes_on_the_results": {"notes": ["The free electrons' plasma energy is 2.53 eV (2.2 across c and 3.0 along c). The plasmon is given for light polarised along c, where the crystal conducts best. That polarisation's ε₁ first rises through zero at 0.40 eV, but with an ε₂ of 65 that is too damped to count as a plasmon. The lowest zero that is sharp, or has little loss, is the plasmon at 18.03 eV.", "For light polarised along c, the ε₂ of the transitions between bands is already over 1 at 0.3 eV, the lowest energy that is looked at, so no onset is given. A clear window, in which it stays under 1 just above the plasmon, is looked for only where the plasmon lies under 5 eV.", "At 633 nm, depending on the polarisation, it reflects 57% across c and 63% along c, a contrast of 6 points.", "The absorption of a small sphere of it in water has no strong, clear peak between 0.5 and 5 eV, but rises to 44 μm² per μm³ by 5 eV. The sphere's plasmon needs ε₁ near −3.5 and a small ε₂.", "From 2.72 eV to 2.83 eV, ε₁ is negative for one polarisation and positive for another, and that is the widest of several such stretches. But to count as hyperbolic it has to be larger in size than ε₂ in both, and no such range is 0.05 eV wide. Within that stretch it comes nearest at 2.76 eV, where ε is −1.7 + 29i across c and 1.9 + 30i along c."]}, "run_times": {"this_property": ["r²SCAN single point with independent-particle optics (10 atoms, 550 k-points, 275-point k-mesh for the optics, 161 bands, k·p interpolation between the k-points, spin-polarised): 95 s on 16 vCPUs (Intel Xeon)."]}}